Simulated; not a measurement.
{"formula": "DyNiAl", "space_group": "P-62m", "property": "Bader charges", "method": {"name": "r²SCAN, with Bader's analysis of the density", "program": "our DFT code", "known_error": "In our tests on ten compounds of lanthanides with 4f in the core, our DFT code's charge on the lanthanide was 0.03 to 0.08 e higher than VASP's, and no other element's differed by more."}, "notes": ["Sites are numbered by element in the order of the structure's list, and are given only where an element's atoms differ by 0.05 e or more.", "A Bader charge is not an oxidation state: in a salt it's usually smaller, and in an alloy it also counts how the atoms share the space.", "Our own script averages the atoms' charges, and gives any maximum of the density on a bond between two like atoms of a non-metal or metalloid to those atoms.", "Electrons between the atoms, as in an electride, count as an atom's unless the density has a maximum there.", "The remaining notes are on the crystal's structure and ground state.", "A real form can lie above another if it is made at high pressure or temperature. DFT can also misrank two forms, as r²SCAN puts rutile above anatase, and hcp Co above bcc.", "Dy is calculated as trivalent, with its 4f electrons held in the core, so their moment and levels are left out. Its PAW file is pslibrary's, regenerated with an added f projector that was set by agreement with VASP."], "caution": "The crystal's structure or ground state is in some doubt; see the notes after the results.", "values": {"mean_charges_e": {"Dy": 1.4, "Ni": -2.0, "Al": 0.6}, "charges_of_unlike_sites_e": {"Ni1": -2.76, "Ni2": -1.62}, "mean_basin_volumes_Å3": {"Dy": 16.7, "Ni": 22.7, "Al": 14.0}}, "structure": {"cell": {"a": 6.895, "c": 3.891}, "sites": [["Dy", "3f", 0.4178, 0, 0], ["Ni", "1a", 0, 0, 0], ["Ni", "2d", "1/3", "2/3", 0.5], ["Al", "3g", 0.7668, 0, 0.5]], "relaxed_in": "r²SCAN", "starting_structure": "a calculated one from the Materials Project"}, "ground_state": {"method": "r²SCAN", "program": "our DFT code", "energy_above_hull_meV_per_atom": 7, "magnetic_order_without_4f_moments": "none"}, "notes_on_the_results": {"notes": ["The remaining notes are on the crystal's structure and ground state.", "The crystal lies 7 meV per atom above another structure of this formula, one built by analogy with a form of DyNiGa, in space group Pnma."]}, "run_times": {"this_property": ["Our DFT code, r²SCAN single point with Bader charges (9 atoms, 637 k-points): 45 s on 4 vCPUs (AMD EPYC)."]}}